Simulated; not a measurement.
{"formula": "C10H8Cl2MnN2", "space_group": "Pban", "property": "lattice thermal conductivity", "of": {"temperature_K": 300}, "method": {"name": "the phonons' Boltzmann equation with three-phonon, four-phonon and isotope scattering but none by spins, and wave-like tunnelling between branches, on forces from r²SCAN+rVV10", "program": "The DFT code, phono3py 4.13 and FourPhonon 1.3, with our own scripts for the force constants", "known_error": "In our tests near 300 K, some in PBEsol, crystals that were too anharmonic for this method or had imaginary modes came out at 0.3 to 4 times the measured value."}, "notes": ["The forces are those of the antiferromagnetic state that was calculated, at 0 K. Heat that the spins carry is left out, and so is their scattering of phonons. That scattering would lower the lattice's part, above all where the spins are disordered. In our test at 300 K, MnF₂, MnO and MnTe, and NiO and Fe₂O₃ with a U, came out at 0.7 to 1.4 times their measured conductivities, but Cr₂O₃ at 3.4 times.", "An element's sites are numbered in the order in which the structure lists them.", "Wavevectors q are in the reciprocal axes of the conventional cell.", "The remaining notes are on the crystal's structure and ground state.", "Without a U, the gap in r²SCAN+rVV10 of a compound with moments on an open d shell can be several times too narrow.", "r²SCAN+rVV10 can choose the wrong magnetic order, or give one to a crystal that really has none."], "caution": "Some of these results are doubtful; see the notes after them.", "values": {"conductivity_W_per_m_K": null}, "structure": {"origin_choice": 2, "cell": {"a": 11.564, "b": 11.894, "c": 3.632}, "sites": [["N", "4g", 0.0557, 0.25, 0], ["H", "8m", 0.0468, 0.0844, 0.1616], ["H", "8m", 0.1671, 0.576, 0.1669], ["Mn", "2a", 0.25, 0.25, 0], ["C", "4g", 0.6864, 0.25, 0], ["C", "8m", 0.0043, 0.6573, 0.0869], ["C", "8m", 0.1238, 0.6533, 0.0887], ["Cl", "4j", 0.25, 0.1013, 0.5]], "relaxed_in": "r²SCAN+rVV10", "starting_structure": "a measured one from the Crystallography Open Database"}, "ground_state": {"method": "r²SCAN+rVV10", "program": "dft", "energy_above_hull_meV_per_atom": 186, "magnetic_order": "antiferromagnetic"}, "notes_on_the_results": {"notes": ["The conductivity isn't settled, since the calculation gives its phonons a mean width of 14.5% of their frequencies, which is too wide for the method, whose limit is 8%. That width may be the method's error, since the crystal has stiff bonds, with phonons up to 3174 cm⁻¹, and where such bonds swing, as in a molecular ion, this method can overstate four-phonon scattering. Without four-phonon scattering, whose calculated rates are unsure once they are so high, the mean width would be 1.6%. The fitted force constants give no imaginary phonon.", "Much of the heat would pass by tunnelling between modes, which this method overestimates in a crystal of weakly bound layers, chains or molecules. The solution itself came to 1.23 W/(m K), as a mean over directions. That and the figures below may be far off, and count as no values. In our tests, crystals that were too anharmonic mostly came out at 0.4 to 0.9 times their measured conductivities, but CuI at 4 times. The force constants were fitted to the forces in 18 randomly displaced supercells, with Born charges found by perturbation theory with PBEsol+U, on the crystal as relaxed in that, with a U of 3.9 eV on Mn.", "By direction, the solution came to 1.78 W/(m K) along a, 0.98 along b and 0.93 along c. Across weak bonds the value is the least sure: in three layered crystals, other random supercells moved it by 11 to 24%, and the ratio of the best direction to the worst by up to 37%.", "The heat capacity is 1.57 MJ/(m³ K). In displacements as large as classical thermal motion's, the cubic forces are 12% of the harmonic ones. The strongest bonds set that figure, which says little of a loosely held atom. Over all the modes, most of which carry little heat, the phonons' widths are on average 14.5% of their frequencies, and would be 1.6% without four-phonon scattering. Four-phonon collisions make 40% of the scattering of those that carry the heat.", "Half of the heat is carried by phonons below 47 cm⁻¹, and nine tenths below 189, in a spectrum that reaches 3174 and whose widest gap runs from 1639 to 3156. Half is carried by free paths of over 4.2 nm, in modes that hold 1.7% of the heat capacity. Half is carried by phonons that are faster than 2.1 km/s, and half by those that live longer than 2.1 ps. These medians follow whichever modes still carry the heat, so more scattering can raise them.", "By frequency, in steps of 25 cm⁻¹ from zero, the shares of the heat are 20, 30, 9, 12, 3, 3, 4, 12 and 3%, with 3% above 225. By branch, counted from the lowest at each wavevector, the first 6 carry 20, 22, 12, 2, 3 and 2%, and the other 132 together 39%.", "These are the 8 modes with the largest shares of the heat on this mesh of 99 wavevectors, each with its number of equivalent wavevectors, its frequency, speed and lifetime, and their joint share: branch 2 at q = (1/3, 0, 1/11), ×4, 36 cm⁻¹, 3.7 km/s, 4.2 ps, 4.9%; branch 1 at q = (1/3, 0, 1/11), ×4, 26 cm⁻¹, 2.7 km/s, 7.3 ps, 4.8%; branch 2 at q = (1/3, 0, 0), ×2, 18 cm⁻¹, 2.4 km/s, 12 ps, 4.0%; branch 2 at q = (0, 0, 1/11), ×2, 10 cm⁻¹, 1.5 km/s, 36 ps, 3.8%; branch 2 at q = (1/3, 1/3, 1/11), ×8, 41 cm⁻¹, 2.7 km/s, 4.3 ps, 3.7%; branch 3 at q = (1/3, 1/3, 0), ×4, 41 cm⁻¹, 3.2 km/s, 3.7 ps, 3.5%; branch 1 at q = (1/3, 0, 0), ×2, 12 cm⁻¹, 1.5 km/s, 24 ps, 3.2%; branch 1 at q = (0, 1/3, 1/11), ×4, 17 cm⁻¹, 1.6 km/s, 10 ps, 2.2%. The modes nearest Γ also stand for the longer waves that the mesh misses, so their shares, and those of the lowest frequencies, depend on the mesh. The four-phonon rates are sampled at random, so the lifetime and share of a mode that is scattered mostly that way can be far off.", "It would be 109% higher without four-phonon scattering, 1% higher with one isotope of each element, and 1% lower by relaxation times, which treat every collision as resisting the flow. The rise without four-phonon scattering is more than those collisions' share suggests, partly since it rests on modes with little other scattering, which are sampled coarsely. Tunnelling between modes gives 49% of it, or 0.60 W/(m K), which is left out of the shares of the heat above. Our own correction for the longest sound waves, which phono3py's mesh samples poorly, gives 8% of the conductivity. In grains of 100 nm, whose walls scatter every phonon, it is 1.16 W/(m K), or 94% as much. That includes 0.60 W/(m K) of tunnelling, which was calculated again with the walls' scattering added to the modes' widths. Of the heat in those grains, tunnelling aside, half is carried below 64 cm⁻¹ and nine tenths below 189, and the lowest three branches carry 49%. With tunnelling, the conductivity within such a grain is 1.71 W/(m K) along a, 0.94 along b and 0.83 along c. Tunnelling isn't calculated again for the mean values without four-phonon scattering and with one isotope of each element, but is held at 0.60 W/(m K).", "By the fitted force constants, the lowest optical mode at Γ is 34 cm⁻¹, moving the atoms mostly along a, with 42% of its kinetic energy on C (17% on C3 and 17% on C2), 24% on Cl and 21% on Mn; and the lowest mode of the waves that double the cell, at q = (0, 1/2, 0), is 13 cm⁻¹, with 43% of its kinetic energy on C (17% on C2 and 17% on C3), 24% on Cl and 21% on Mn. Under 40 cm⁻¹ the fit can be off by tens of cm⁻¹, and can hide a weak instability. A mode can be low because its atoms are heavy, so these shares needn't show which atom is held most loosely.", "At 300 K its phonons are strongly damped. Heat then also shifts their frequencies, which is left out, and can change the value by a third or more. The widths and the four-phonon share may be too high, and the conductivity too low, since the crystal has stiff bonds, with phonons up to 3174 cm⁻¹, and where such bonds swing, as in a molecular ion, this method can overstate four-phonon scattering. Hydrogen's zero-point motion is large, and its effect on the force constants is left out. In our test, r²SCAN gave LiH 1.5 times its measured conductivity, and NaH 3 times a pressed pellet's.", "In its harmonic spectrum, by frozen waves, a mode at Γ or on the zone's boundary is too soft, beside the calculation's noise, to be sure of its frequency or that it's real."]}, "run_times": {"this_property": ["Drawing of randomly displaced supercells: 8 s on 4 vCPUs (AMD EPYC).", "r²SCAN+rVV10 single point, 22 runs (spin-polarised): from 36 s (368 atoms, 1 k-point) to 6.3 min (460 atoms, 2×2×2 k-mesh) on 16 vCPUs (AMD EPYC), summing to 34 min.", "PBEsol+U single point (92 atoms, 8 k-points, spin-polarised): 14 s on 16 vCPUs (AMD EPYC).", "PBEsol+U relaxation, 2 runs (92 atoms, spin-polarised): 33 s (54 k-points, 2 steps) and 48 s (8 k-points, 11 steps) on 16 vCPUs (AMD EPYC).", "PBEsol+U single point with band energies, 2 runs (92 atoms, 54 k-points, spin-polarised): 51 s (bands at 31 k-points) and 75 s (bands at 47 k-points) on 16 vCPUs (AMD EPYC).", "PBEsol+U DFPT permittivity and Born charges with their ground state (92 atoms, 16 k-points, further k-points of its own for the field's response, spin-polarised): 2.3 min on 16 vCPUs (AMD EPYC).", "phono3py and FourPhonon, phonon Boltzmann transport with three-phonon scattering and randomly sampled four-phonon processes, after a fit of force constants to given forces (46 atoms, 99 three-phonon q-points): 8.4 min on 16 vCPUs (AMD EPYC).", "Together these used 13 vCPU-hours."]}}